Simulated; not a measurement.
{"formula": "Cs2HgCl4", "space_group": "Pnma", "property": "cell", "units": {"volume": "Å³ per atom", "a": "Å", "b": "Å", "c": "Å"}, "notes": ["A calculated cell leaves out zero-point and thermal expansion, unless its method names them.", "The starting structure is a calculated one from the Materials Project, with 28 atoms in the primitive cell.", "A method without structure_from relaxed the crystal itself. Its time sums all of its runs on this crystal, with any search of magnetic orders. A method with structure_from starts from that ground state, whose runs its time leaves out, and so does one with relaxed_again_from, which then relaxes the crystal by its own method. Runs on elements and free atoms, which many crystals share, are mostly left out too. Machines differ, so like runs' times can differ severalfold. K-points are counted before symmetry."], "calculated": {"the local density approximation": [{"method": "LDA", "program": "our DFT code", "values": {"volume": 31.8, "a": 9.589, "b": 7.228, "c": 12.848}, "vCPU_hours": 0.27, "longest_run": "Our DFT code, LDA single point (28 atoms, 12 k-points, spin-polarised): 78 s on 4 vCPUs (Intel Xeon)"}], "GGAs": [{"method": "AM05", "program": "VASP 6.6.1", "values": {"volume": 38.85, "a": 9.911, "b": 7.76, "c": 14.144}}, {"method": "BLYP", "program": "our DFT code", "values": {"volume": 43.42, "a": 10.219, "b": 8.125, "c": 14.643}, "vCPU_hours": 0.37, "longest_run": "Our DFT code, BLYP single point (28 atoms, 12 k-points, spin-polarised): 50 s on 4 vCPUs (Intel Xeon)"}, {"method": "PBE", "program": "our DFT code", "values": {"volume": 39.52, "a": 10.023, "b": 7.805, "c": 14.145}, "vCPU_hours": 0.31, "longest_run": "Our DFT code, PBE single point (28 atoms, 12 k-points, spin-polarised): 48 s on 4 vCPUs (Intel Xeon)"}, {"method": "PBEsol", "program": "our DFT code", "values": {"volume": 35.57, "a": 9.764, "b": 7.468, "c": 13.658}, "vCPU_hours": 0.29, "longest_run": "Our DFT code, PBEsol single point (28 atoms, 12 k-points, spin-polarised): 80 s on 4 vCPUs (Intel Xeon)"}, {"method": "revPBE", "program": "our DFT code", "values": {"volume": 44.36, "a": 10.289, "b": 8.2, "c": 14.722}, "vCPU_hours": 0.48, "longest_run": "Our DFT code, revPBE single point (28 atoms, 12 k-points, spin-polarised): 82 s on 4 vCPUs (Intel Xeon)"}, {"method": "RPBE", "program": "our DFT code", "values": {"volume": 44.87, "a": 10.36, "b": 8.231, "c": 14.734}, "vCPU_hours": 0.46, "longest_run": "Our DFT code, RPBE single point (28 atoms, 12 k-points, spin-polarised): 53 s on 4 vCPUs (Intel Xeon)"}], "GGAs with dispersion forces": [{"method": "BEEF-vdW", "program": "VASP 6.6.1", "values": {"volume": 39.88, "a": 10.228, "b": 7.863, "c": 13.884}}, {"method": "optB86b-vdW", "program": "VASP 6.6.1", "values": {"volume": 34.66, "a": 9.894, "b": 7.459, "c": 13.152}}, {"method": "optB88-vdW", "program": "VASP 6.6.1", "values": {"volume": 34.91, "a": 9.926, "b": 7.476, "c": 13.172}}, {"method": "PBE+D3", "program": "our DFT code", "values": {"volume": 36.1, "a": 9.943, "b": 7.56, "c": 13.448}, "vCPU_hours": 0.33, "longest_run": "Our DFT code, PBE+D3 single point (28 atoms, 12 k-points, spin-polarised): 80 s on 4 vCPUs (Intel Xeon)"}, {"method": "rev-vdW-DF2", "program": "VASP 6.6.1", "values": {"volume": 35.06, "a": 9.907, "b": 7.482, "c": 13.242}}, {"method": "revPBE+D3", "program": "our DFT code", "values": {"volume": 37.48, "a": 10.103, "b": 7.668, "c": 13.545}, "vCPU_hours": 0.29, "longest_run": "Our DFT code, revPBE+D3 single point (28 atoms, 12 k-points, spin-polarised): 54 s on 4 vCPUs (Intel Xeon)"}, {"method": "rVV10", "program": "VASP 6.6.1", "values": {"volume": 34.68, "a": 9.914, "b": 7.452, "c": 13.144}}, {"method": "vdW-DF-cx", "program": "VASP 6.6.1", "values": {"volume": 35.19, "a": 9.882, "b": 7.483, "c": 13.325}}, {"method": "vdW-DF2", "program": "VASP 6.6.1", "values": {"volume": 38.09, "a": 10.17, "b": 7.688, "c": 13.64}}, {"method": "vdW-DF3-opt2", "program": "VASP 6.6.1", "values": {"volume": 34.35, "a": 9.862, "b": 7.435, "c": 13.115}}], "meta-GGAs": [{"method": "LAK", "program": "VASP 6.6.1", "values": {"volume": 35.8, "a": 9.964, "b": 7.511, "c": 13.394}}, {"method": "MS2", "program": "VASP 6.6.1", "values": {"volume": 37.2, "a": 9.924, "b": 7.596, "c": 13.816}}, {"method": "revTPSS", "program": "VASP 6.6.1", "values": {"volume": 38.83, "a": 9.941, "b": 7.732, "c": 14.145}}, {"method": "r²SCAN", "program": "our DFT code", "values": {"volume": 36.67, "a": 9.942, "b": 7.556, "c": 13.669}, "vCPU_hours": 0.55, "longest_run": "Our DFT code, r²SCAN single point (28 atoms, 12 k-points, spin-polarised): 66 s on 4 vCPUs (Intel Xeon)"}, {"method": "r²SCAN", "program": "VASP 6.6.1", "values": {"volume": 36.63, "a": 9.939, "b": 7.553, "c": 13.663}}, {"method": "r²SCAN+D3", "program": "our DFT code", "values": {"volume": 35.22, "a": 9.897, "b": 7.476, "c": 13.33}, "vCPU_hours": 0.49, "longest_run": "Our DFT code, r²SCAN+D3 single point (28 atoms, 12 k-points, spin-polarised): 1.8 min on 4 vCPUs (Intel Xeon)"}, {"method": "r²SCAN+D4", "program": "our DFT code", "values": {"volume": 35.72, "a": 9.912, "b": 7.504, "c": 13.446}, "vCPU_hours": 0.47, "longest_run": "Our DFT code, r²SCAN+D4 single point (28 atoms, 12 k-points, spin-polarised): 1.7 min on 4 vCPUs (Intel Xeon)"}, {"method": "r²SCAN+rVV10", "program": "our DFT code", "values": {"volume": 34.41, "a": 9.87, "b": 7.431, "c": 13.136}, "vCPU_hours": 0.55, "longest_run": "Our DFT code, r²SCAN+rVV10 relaxation (28 atoms, 12 k-points, 6 steps): 36 s on 16 vCPUs (Intel Xeon)"}, {"method": "SCAN", "program": "VASP 6.6.1", "values": {"volume": 35.64, "a": 9.876, "b": 7.477, "c": 13.514}}], "hybrid functionals": [{"method": "B3LYP", "program": "our DFT code", "values": {"volume": 41.42, "a": 10.103, "b": 7.967, "c": 14.409}, "vCPU_hours": 1.3, "longest_run": "Our DFT code, B3LYP relaxation (28 atoms, 4 k-points, 6 steps): 2.4 min on 16 vCPUs (Intel Xeon)"}, {"method": "HSE06", "program": "our DFT code", "values": {"volume": 38.69, "a": 9.957, "b": 7.745, "c": 14.046}, "vCPU_hours": 0.87, "longest_run": "Our DFT code, HSE06 relaxation (28 atoms, 4 k-points, 5 steps): 70 s on 16 vCPUs (Intel Xeon)"}, {"method": "HSE06+D3", "program": "our DFT code", "values": {"volume": 34.49, "a": 9.824, "b": 7.445, "c": 13.206}, "vCPU_hours": 1.1, "longest_run": "Our DFT code, HSE06+D3 relaxation (28 atoms, 4 k-points, 4 steps): 46 s on 16 vCPUs (AMD EPYC)"}, {"method": "HSEsol", "program": "our DFT code", "values": {"volume": 35.81, "a": 9.765, "b": 7.493, "c": 13.706}, "vCPU_hours": 6.9, "longest_run": "Our DFT code, HSEsol relaxation (28 atoms, 4 k-points, 7 steps): 22 min on 16 vCPUs (Intel Xeon)"}, {"method": "PBE0", "program": "our DFT code", "values": {"volume": 38.6, "a": 9.947, "b": 7.738, "c": 14.039}, "vCPU_hours": 0.93, "longest_run": "Our DFT code, PBE0 relaxation (28 atoms, 4 k-points, 5 steps): 90 s on 16 vCPUs (Intel Xeon)"}, {"method": "r²SCAN0", "program": "our DFT code", "values": {"volume": 36.6, "a": 9.9, "b": 7.54, "c": 13.727}, "vCPU_hours": 0.96, "longest_run": "Our DFT code, r²SCAN single point (28 atoms, 12 k-points, spin-polarised): 66 s on 4 vCPUs (Intel Xeon)"}, {"method": "r²SCANh", "program": "our DFT code", "values": {"volume": 36.66, "a": 9.926, "b": 7.551, "c": 13.696}, "vCPU_hours": 0.87, "longest_run": "Our DFT code, r²SCAN single point (28 atoms, 12 k-points, spin-polarised): 66 s on 4 vCPUs (Intel Xeon)"}]}, "without_a_value": [{"methods": ["OFR2 in VASP"], "why": "Our set-up doesn't run it."}]}